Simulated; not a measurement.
{"formula": "SrZnIn6", "space_group": "P4/mmm", "property": "orbital make-up of the electronic states", "method": {"name": "r²SCAN, with Löwdin's projections of the states", "program": "our DFT code", "known_error": "In our tests on 61 crystals, our DFT code and VASP agreed within 0.05 eV on a centre and 1 point on a share nine times in ten, but another choice of orbitals often changes a share by 10 to 60% of itself, and typically moves a centre by 0.1 eV, or by 0.3 for an early metal's d and 0.7 for a metal's p."}, "notes": ["Our DFT code projects the states on free atoms' orbitals, made orthogonal by Löwdin's method, and our own script averages over energy, so counts and shares are approximate.", "A shell's centre is the mean energy of the middle 80% of its filled states, over all its element's atoms, and its marks are the means around their 10% and 90% points. Its count includes its share of the bonds, so a formally empty shell has one too.", "In our tests against measurement (in arXiv:1505.05245 and arXiv:2007.11150), r²SCAN put the d states of Zn and Cd 1.6 to 3.2 eV too high.", "Energies are from the Fermi level, and states are counted down to −17 eV. A shell may have gaps between its marks, so its centre is a mean and needn't be a level. Weight in a distant band can pull a mark far out, and the centre too.", "Densities of states are of both spins, and are converged to about 5%, except beside narrow peaks and in dips. Those at the Fermi level are averaged over about 0.1 eV, so beside a steep edge they take in its tail.", "The rest of the states lies in shells that aren't named, such as most elements' outer s, or in no orbital, as between the atoms. Most metals' empty p shells aren't projected on, so their neighbours' counts and shares take in part of that weight.", "The empty d shell of Sr is projected on for the shares, and not for the counts.", "The d shell of Sr is wide enough to take in part of the neighbours' states, so its weight at the Fermi level can be too high.", "These states are calculated without spin–orbit coupling, which would split In 5p."], "structure": {"cell": {"a": 4.976, "c": 8.751}, "sites": [["Sr", "1a", 0, 0, 0], ["Zn", "1b", 0, 0, 0.5], ["In", "2h", 0.5, 0.5, 0.1576], ["In", "4i", 0, 0.5, 0.3315]], "relaxed_in": "r²SCAN", "starting_structure": "a guess, made by putting other elements into a known structure and scaling its cell"}, "values": {"filled_shells": {"Zn 3d": {"electrons_per_atom": 10.0, "centre_eV": -7.82, "lower_mark_eV": -8.0, "upper_mark_eV": -7.6}, "In 5s": {"electrons_per_atom": 1.2, "centre_eV": -5.89, "lower_mark_eV": -8.9, "upper_mark_eV": -2.0}, "In 5p": {"electrons_per_atom": 2.3, "centre_eV": -3.25, "lower_mark_eV": -7.5, "upper_mark_eV": -0.8}}, "states_at_the_fermi_level_per_eV_per_atom": 0.28, "mean_states_per_eV_per_atom_in_ranges_from_the_fermi_level": {"−1.5 to 0 eV": 0.33, "−0.3 to 0 eV": 0.32, "0 to 0.3 eV": 0.26, "0 to 1.5 eV": 0.43}, "shares_at_the_fermi_level_percent": {"In 5p": 66, "In 5s": 15, "Sr 4d": 10, "the rest": 8}, "states_at_the_fermi_level_per_eV_per_atom_of_its_element": {"Sr 4d": 0.23, "Zn 3d": 0.005, "In 5s": 0.058, "In 5p": 0.25}}, "ground_state": {"method": "r²SCAN", "program": "our DFT code", "energy_above_hull_meV_per_atom": 20, "magnetic_order": "none"}, "notes_on_the_results": {"notes": ["Within 1.5 eV of the Fermi level the density of states, per eV and atom and averaged over about 0.1 eV, is highest (0.56) at +1.00 eV. Within 1.5 eV of the Fermi level it is lowest (0.17) at −0.50 eV."]}, "run_times": {"this_property": ["Our DFT code, r²SCAN single point with density of states, 2 runs (8 atoms, 196 k-points, 1,352-point k-mesh for the density of states): 13 s each on 16 vCPUs (AMD EPYC).", "Of these, the runs added for the analysis of the shells (methods run: r²SCAN) used 3.5 vCPU-minutes.", "Of these, the runs added for the analysis of the Fermi level (methods run: r²SCAN) used 3.5 vCPU-minutes.", "A calculation may also rest on runs that weren't added for it."]}}